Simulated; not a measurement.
{"formula": "Bi2O2(SO4)", "space_group": "C2/c", "property": "pair of antisites", "of": {"defect": "O and S on each other's sites", "ends_as": "another defect, in which an exchanged atom lies far from the site that it was given", "charge": 0}, "method": {"name": "r²SCAN supercell, relaxed in a fixed cell", "program": "dft", "known_error": "It wasn't checked against measurement; in our tests larger cells changed it by up to 0.52 eV, and may change it by more where the two atoms aren't neighbours or leave their sites."}, "notes": ["Two nearby atoms of unlike elements, from among O and S, were exchanged in a supercell of 108 atoms that repeats every 11.2 Å, and all atoms were relaxed in the fixed cell.", "Only the neutral defect was calculated, though in a crystal with a gap a charged one may cost less.", "An element's sites are numbered in the order in which the structure lists them.", "The values leave out spin–orbit coupling.", "The remaining notes are on the crystal's structure and ground state.", "With spin–orbit coupling a gap in r²SCAN is usually too narrow, so it needn't be nearer the real one than the gap without."], "values": {"energy_to_exchange_two_nearby_atoms_eV": 11.21}, "structure": {"cell": {"a": 14.227, "b": 4.229, "c": 8.191, "beta": 106.66}, "sites": [["Bi", "8f", 0.1678, -0.0115, 0.0833], ["S", "4e", 0, 0.4499, 0.25], ["O", "8f", 0.0084, 0.246, 0.4006], ["O", "8f", 0.09, 0.3561, 0.7826], ["O", "8f", 0.248, 0.4735, 0.622]], "relaxed_in": "r²SCAN", "starting_structure": "a calculated one from the Open Quantum Materials Database"}, "ground_state": {"method": "r²SCAN", "program": "dft", "energy_above_hull_meV_per_atom": 0, "magnetic_order": "none"}, "notes_on_the_results": {"notes": ["The cheapest pair is O2–S (1.48 Å), whose exchange takes 11.21 eV.", "The exchanged O ends 1.2 Å from the site that it was given, so the energy is that of what the swap turns into, and not of a plain pair of antisites. The distances that shorten by 0.4 Å or more, to under 3.6 Å, are 1 O–S from 2.74 to 1.66 Å, 1 Bi–O from 2.77 to 2.11 Å, 1 Bi–O from 2.53 to 2.12 Å, 1 Bi–O from 3.59 to 2.35 Å, 1 Bi–O from 2.77 to 2.36 Å, 1 Bi–O from 3.37 to 2.69 Å and 19 more, which may include new bonds. In all, 1 Bi and 4 O move by 0.6 to 1.2 Å.", "The crystal's gap in r²SCAN is 3.34 eV, and the swap leaves 2.0 empty states in it, about 1.2 eV above the valence band. Its filled levels lie up to about 0.2 eV above the valence band.", "A learned potential (PET-OMat) gave DFT its first guesses. It also pushed the atoms around this pair to look for other minima, and the lowest that it reached in that way led DFT to the form that counts. Also relaxed: O2–S (1.48 Å) from its first guess, 0.43 eV higher; O3–S (4.21 Å), 0.83 eV higher; O1–S (1.48 Å), 1.12 eV higher; O1–S (3.17 Å) from a pushed guess, 1.31 eV higher. Further pairs were relaxed only with that potential, which puts O3–S (3.97 Å), O3–S (3.95 Å), O3–S (3.87 Å) and O1–S (3.58 Å) higher, though it can misrank them.", "The remaining notes are on the crystal's structure and ground state.", "Without spin–orbit coupling, a wide gap in r²SCAN of an oxide of Bi is typically within about 10% of the measured edge of absorption."]}, "run_times": {"this_property": ["The learned potential PET-OMat, relaxations of a supercell with an antisite pair, 2 runs (108 atoms): 2.2 min (2 defect positions) and 3.2 min (6 defect positions) on 16 vCPUs.", "r²SCAN relaxation in a fixed cell, 9 runs (108 atoms, 4 k-points): from 45 s (7 steps) to 2.4 min (spin-polarised, 14 steps) on 16 vCPUs (AMD EPYC), summing to 12 min.", "r²SCAN single point, 13 runs: from 10 s (18 atoms, 96 k-points) to 2.2 min (108 atoms, 16 k-points, spin-polarised) on 16 vCPUs (AMD EPYC), summing to 12 min.", "r²SCAN single point (18 atoms, 24 k-points): 8 s on 4 vCPUs (AMD EPYC).", "Together these used 8.0 vCPU-hours.", "Its runs, timed or not, include those on the perfect crystal."]}}